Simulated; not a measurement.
{"formula": "Sr(OH)Cl·2H2O", "space_group": "P4/nmm", "property": "band gap", "method": {"name": "HSE06, without phonons or spin–orbit coupling, but for the values that name the coupling", "program": "dft"}, "structure": {"origin_choice": 2, "cell": {"a": 4.338, "c": 11.004}, "sites": [["Sr", "2c", 0.25, 0.25, 0.1787], ["O", "2c", 0.25, 0.25, 0.5642], ["O", "4f", 0.75, 0.25, 0.3118], ["H", "2c", 0.25, 0.25, 0.4769], ["H", "8i", 0.25, 0.5663, 0.6321], ["Cl", "2c", 0.25, 0.25, 0.9083]], "relaxed_in": "r²SCAN+rVV10", "starting_structure": "a calculated one from the Open Quantum Materials Database"}, "values": {"band_gap_eV": 6.84, "gap_type": "direct", "valence_top_at": "Γ", "conduction_bottom_at": "Γ", "least_direct_gap_eV": 6.84, "band_gap_with_spin_orbit_eV": 6.83}, "ground_state": {"method": "r²SCAN+rVV10", "program": "dft", "energy_above_hull_meV_per_atom": 2, "band_gap_eV": 5.72, "magnetic_order": "none"}, "notes_on_the_results": {"notes": ["The gap with spin–orbit coupling is HSE06's, less the 0.01 eV that the coupling takes from the gap in r²SCAN on this structure."], "on_the_method": {"known_error": "In our tests on 19 crystals other than halides to which it gave over 6 eV, HSE06 missed the measured gap, mostly an edge of absorption, by 0.65 eV on average, and was usually too narrow."}}, "run_times": {"this_property": ["HSE06 single point with band energies (20 atoms, 36 k-points, bands at 3 k-points): 13 s on 16 vCPUs (Intel Xeon).", "r²SCAN single point, 2 runs (20 atoms): 6 s (50 k-points) and 9 s (196 k-points) on 4 vCPUs (Intel Xeon).", "r²SCAN single point with band energies, 2 runs (20 atoms, 50 k-points): 9 s (bands at 40 k-points) and 10 s (bands at 3 k-points) on 4 vCPUs (Intel Xeon).", "r²SCAN+SOC single point with band energies (20 atoms, 50 k-points, with a search for the band edges over many further k-points): 13 s on 16 vCPUs (Intel Xeon).", "Together these used 9.2 vCPU-minutes.", "Of these, the runs added for a study of the band edges with spin–orbit coupling (methods run: r²SCAN, r²SCAN+SOC) used 5.7 vCPU-minutes.", "A calculation may also rest on runs that weren't added for it."]}}